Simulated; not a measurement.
{"material": "ZrNi on O-terminated diamond(001)", "family": "contacts to diamond", "design": {"semiconductor": "diamond", "face": "(001)", "contact": "ZrNi", "termination": "O"}, "name": "ZrNi on O-terminated diamond(001)", "semiconductor": "diamond", "semiconductor_face": "(001)", "contact": "ZrNi", "contact_structure": "relaxed from COD 2310219", "contact_space_group": "Cmcm", "spin": "none, so any magnetic order is left out", "terminating_element": "O", "segregated_element": null, "method": "Periodic cells of alternating semiconductor and contact, each with two interfaces and its own orientation of the contact, which takes the strain. The learned potential PET-MAD chose each cell's endings and arrangement. Our DFT code then relaxed all but the semiconductor's middle in r²SCAN (PAW, 480 eV). A barrier joins r²SCAN's Fermi level to the bulk's HSE06 band edges through the electrostatic potential in that middle, with spin–orbit coupling in the valence edge. It and the interface energy are means of the cell's two interfaces. The interface energy is against the bulk semiconductor and the strained contact, whose strain energy is the learned potential's, at the chemical potentials given, which are in the middle of any range that is left free, and against the pure element for any added atoms. That with no reservoir has each cell at the potentials that favour it least, of those that the two crystals allow. A relaxation has settled once its forces are under 0.12 eV/Å and the next step promises under 0.03 eV, or once they are under 0.35 eV/Å and two steps have gained under 0.03 eV.", "check_against_measurements": {"summary": "This method failed its comparison with measurements on such contacts. Against published hole barriers of 38 contacts on bare or terminated diamond, it was 0.62 eV off (root mean square), and 0.31 eV too high on average. The difference between two contacts or terminations was 0.66 eV off, which ties with the 0.67 eV of predicting none. Compounds and interface energies are unchecked. That comparison came before terminated faces were made to keep their order, and a rerun of most of those cases was no better. The calculated gap is 5.30 eV, against a measured 5.47 (as quoted by Baumann and Nemanich, Journal of Applied Physics 83, 2072, 1998). So these values are this method's, and aren't known to be a real contact's.", "properties": {}}, "notes": ["the interface energy includes the added atoms' binding, against their own gas or crystal, so it can be negative", "every interface is clean and at 0 K; the search lets the outer 3 to 4 Å of each crystal mix, which for a reactive metal can take up most or all of the contact, as that may be only 11 Å thick", "the search is short and can miss the lowest arrangement, and the barriers have no image lowering or band bending", "the k-mesh is shifted to leave out the zone's centre, so states at a band's very edge aren't sampled; a negative barrier means that the Fermi level lies in the band, and its size is rough", "VASP supplied the band edges' small steps from the k-mesh to the true extrema, and the spin–orbit shift", "each face has one terminating atom for each of its outer atoms, and the search favoured arrangements that keep that layer on it under the contact"], "electron_barrier_eV": 3.29, "hole_barrier_eV": 2.01, "hse06_band_gap_eV": 5.3, "interface_energy_J_per_m2": -5.26, "interface_energy_with_no_reservoir_J_per_m2": -5.11, "values_are": "means over the cells", "cells_without_a_result": 0, "barrier_standard_error_eV": 0.26, "barrier_standard_error_is": "from the 0.52 eV by which such a contact's cells usually scatter", "chemical_potentials_against_the_elements_eV": {"C": 0.0, "Zr": -0.46, "Ni": -0.46}, "cells": [{"contact_face": "(010)", "contact_strains_percent": [0.4, -4.3], "area_angstrom2": 50.7, "formula": "C136Ni24O16Zr28", "electron_barrier_eV": 3.26, "hole_barrier_eV": 2.04, "interface_energy_J_per_m2": -5.23, "rough_electron_barriers_at_the_semiconductors_upper_and_lower_faces_from_the_field_in_its_middle_eV": [3.03, 3.49], "k_mesh": [6, 4, 1], "largest_force_eV_per_angstrom": 0.317, "relaxation_settled": true, "thickest_mixed_layer_angstrom": 0.0, "contact_atoms": 52, "contact_atoms_over_3.6_angstrom_from_the_semiconductors": 44, "structure_from_the_learned_potential": {"lattice_angstrom": [[-5.035, 0.0, 0.0], [-2.518, -10.071, 0.0], [0.848, -0.648, 34.888]], "species": ["Zr", "Zr", "Zr", "Zr", "Ni", "Ni", "Ni", "Ni", "Ni", "Ni", "Ni", "Ni", "Zr", "Zr", "Zr", "Zr", "O", "O", "O", "O", "O", "O", "O", "O", "C", "C", "C", "C", "C", "C", "C", "C", "C", "C", "C", "C", "C", "C", "C", "C", "C", "C", "C", "C", "C", "C", "C", "C", "C", "C", "C", "C", "C", "C", "C", "C", "C", "C", "C", "C", "C", "C", "C", "C", "C", "C", "C", "C", "C", "C", "C", "C", "C", "C", "C", "C", "C", "C", "C", "C", "C", "C", "C", "C", "C", "C", "C", "C", "C", "C", "C", "C", "C", "C", "C", "C", "C", "C", "C", "C", "C", "C", "C", "C", "C", "C", "C", "C", "C", "C", "C", "C", "C", "C", "C", "C", "C", "C", "C", "C", "C", "C", "C", "C", "C", "C", "C", "C", "C", "C", "C", "C", "C", "C", "C", "C", "C", "C", "C", "C", "C", "C", "C", "C", "C", "C", "C", "C", "C", "C", "C", "C", "C", "C", "C", "C", "C", "C", "C", "C", "O", "O", "O", "O", "O", "O", "O", "O", "Zr", "Zr", "Zr", "Zr", "Zr", "Zr", "Zr", "Zr", "Ni", "Ni", "Ni", "Ni", "Ni", "Ni", "Ni", "Ni", "Zr", "Zr", "Zr", "Zr", "Zr", "Zr", "Zr", "Zr", "Ni", "Ni", "Ni", "Ni", "Ni", "Ni", "Ni", "Ni", "Zr", "Zr", "Zr", "Zr"], "cartesian_positions_angstrom": [[-3.967, -2.658, -12.981], [-5.31, -7.782, -12.852], [-1.906, -4.936, -12.754], [-2.904, -10.047, -12.634], [-2.812, -7.336, -12.384], [-4.494, -5.235, -12.187], [-2.886, -0.289, -12.123], [-1.394, -2.461, -11.918], [-6.166, -6.459, -10.894], [-4.051, -8.689, -10.88], [-3.301, -3.725, -10.836], [-4.282, -1.576, -10.697], [-3.684, -6.328, -9.705], [-1.559, -1.012, -9.662], [-6.386, -8.792, -9.51], [-1.106, -4.008, -9.482], [-4.983, -2.523, -8.501], [-2.732, -10.011, -8.428], [-4.961, -7.587, -8.401], [-2.396, -2.527, -8.394], [-4.91, -5.127, -8.355], [-2.493, -5.069, -8.34], [-2.503, -7.522, -8.328], [-5.245, -10.075, -8.251], [-4.59, -2.496, -7.15], [-2.911, -2.51, -7.104], [-4.59, -7.574, -7.064], [-2.998, -10.071, -7.076], [-4.556, -5.048, -7.032], [-2.933, -5.04, -7.03], [-2.95, -7.557, -7.03], [-4.67, -10.074, -7.0], [-4.945, -3.768, -6.276], [-5.044, -1.257, -6.28], [-2.588, -3.772, -6.248], [-4.94, -6.306, -6.234], [-2.61, -8.819, -6.242], [-4.969, -8.813, -6.218], [-2.521, -1.268, -6.228], [-2.59, -6.3, -6.219], [-1.254, -3.783, -5.426], [-6.287, -6.298, -5.414], [-6.302, -8.805, -5.399], [-3.785, -1.194, -5.349], [-1.259, -1.339, -5.342], [-3.772, -3.754, -5.285], [-3.782, -8.823, -5.258], [-3.77, -6.303, -5.253], [-6.289, -5.039, -4.498], [-6.297, -7.548, -4.489], [-6.3, -10.05, -4.458], [-1.251, -2.548, -4.463], [-3.782, -2.495, -4.441], [-1.255, -0.026, -4.426], [-3.78, -5.027, -4.412], [-3.775, -7.564, -4.399], [-5.036, -10.071, -3.561], [-5.036, -7.553, -3.561], [-5.036, -5.036, -3.561], [-2.518, -10.071, -3.561], [-2.518, -7.553, -3.561], [-2.518, -5.036, -3.561], [-2.518, -2.518, -3.561], [-5.036, -2.518, -3.561], [-5.036, -8.812, -2.67], [-5.036, -6.294, -2.67], [-5.036, -3.777, -2.67], [-2.518, -8.812, -2.67], [-2.518, -6.294, -2.67], [-2.518, -3.777, -2.67], [-2.518, -1.259, -2.67], [-5.036, -1.259, -2.67], [-1.259, -1.259, -1.78], [-3.777, -8.812, -1.78], [-3.777, -6.294, -1.78], [-3.777, -1.259, -1.78], [-6.294, -8.812, -1.78], [-6.294, -6.294, -1.78], [-1.259, -3.777, -1.78], [-3.777, -3.777, -1.78], [-3.777, -10.071, -0.89], [-3.777, -7.553, -0.89], [-3.777, -5.036, -0.89], [-3.777, 0.0, -0.89], [-6.294, -7.553, -0.89], [-6.294, -5.036, -0.89], [-1.259, -2.518, -0.89], [-3.777, -2.518, -0.89], [-5.036, -2.518, 0.0], [-2.518, -10.071, 0.0], [-2.518, -7.553, 0.0], [-2.518, -2.518, 0.0], [-5.036, -10.071, 0.0], [-5.036, -7.553, 0.0], [-5.036, -5.036, 0.0], [-2.518, -5.036, 0.0], [-5.036, -1.259, 0.89], [-2.518, -8.812, 0.89], [-2.518, -6.294, 0.89], [-2.518, -1.259, 0.89], [-5.036, -8.812, 0.89], [-5.036, -6.294, 0.89], [-5.036, -3.777, 0.89], [-2.518, -3.777, 0.89], [-3.777, -3.777, 1.78], [-3.777, -1.259, 1.78], [-6.294, -8.812, 1.78], [-1.259, -3.777, 1.78], [-1.259, -1.259, 1.78], [-3.777, -8.812, 1.78], [-3.777, -6.294, 1.78], [-6.294, -6.294, 1.78], [-3.777, -2.518, 2.67], [-6.294, -10.071, 2.67], [-6.294, -7.553, 2.67], [-1.259, -2.518, 2.67], [-3.777, -10.071, 2.67], [-3.777, -7.553, 2.67], [-3.777, -5.036, 2.67], [-1.259, -5.036, 2.67], [-2.518, -5.036, 3.561], [-2.518, -2.518, 3.561], [-5.036, -10.071, 3.561], [-5.036, -5.036, 3.561], [-5.036, -2.518, 3.561], [-2.518, -10.071, 3.561], [-2.518, -7.553, 3.561], [-5.036, -7.553, 3.561], [-2.512, -6.298, 4.397], [-5.031, -6.296, 4.393], [-5.041, -1.263, 4.416], [-2.525, -1.264, 4.414], [-5.041, -8.807, 4.492], [-2.514, -8.81, 4.495], [-5.035, -3.769, 4.493], [-2.523, -3.77, 4.495], [-3.769, -6.303, 5.241], [-6.287, -6.294, 5.243], [-3.784, -1.263, 5.282], [-1.269, -1.259, 5.274], [-6.296, -8.806, 5.414], [-3.778, -8.813, 5.411], [-1.259, -3.762, 5.419], [-3.78, -3.776, 5.432], [-3.766, -5.128, 6.205], [-6.277, -5.111, 6.209], [-3.792, -0.067, 6.23], [-6.276, -7.466, 6.228], [-1.276, -0.072, 6.236], [-3.768, -7.475, 6.225], [-1.263, -2.423, 6.278], [-3.787, -2.439, 6.296], [-5.016, -5.487, 7.003], [-2.499, -5.468, 7.001], [-2.5, -7.098, 7.027], [-2.548, -0.417, 7.042], [-5.021, -7.107, 7.035], [-5.048, -0.403, 7.048], [-2.525, -2.063, 7.109], [-5.041, -2.043, 7.11], [-2.531, -5.032, 8.31], [-4.934, -5.069, 8.319], [-5.099, -10.02, 8.347], [-2.565, -9.99, 8.352], [-2.514, -7.453, 8.374], [-5.011, -7.477, 8.368], [-2.49, -2.414, 8.483], [-5.055, -2.383, 8.474], [-1.183, -3.898, 9.304], [-6.317, -8.703, 9.45], [-1.342, -0.925, 9.667], [-3.739, -6.282, 9.651], [-4.311, -8.524, 12.0], [-3.338, -3.541, 11.836], [-6.05, -5.758, 11.997], [-4.517, -0.613, 12.122], [-5.803, -3.059, 12.022], [-2.098, -0.994, 12.42], [-6.844, -8.164, 12.415], [-3.54, -6.036, 12.489], [-3.287, -9.549, 14.178], [-5.135, -7.183, 14.173], [-2.115, -4.458, 14.031], [-3.805, -2.223, 14.064], [-1.298, -2.046, 14.686], [-5.792, -9.648, 14.808], [-2.607, -7.056, 14.777], [-4.614, -4.646, 14.725], [-3.248, -9.619, 17.016], [-5.174, -7.116, 17.01], [-2.008, -4.572, 16.966], [-3.875, -2.085, 16.952], [-1.356, -2.058, 17.567], [-5.759, -9.658, 17.578], [-2.668, -7.07, 17.594], [-4.524, -4.605, 17.559], [-4.753, -0.859, 19.252], [-4.27, -8.342, 19.228], [-6.12, -5.816, 19.23], [-2.961, -3.319, 19.179], [-5.489, -3.309, 19.786], [-2.237, -0.788, 19.858], [-6.795, -8.369, 19.808], [-3.604, -5.857, 19.872]]}, "structure_relaxed_in_r2scan": {"lattice_angstrom": [[-5.035, 0.0, 0.0], [-2.518, -10.071, 0.0], [0.84, -0.739, 34.925]], "species": ["Zr", "Zr", "Zr", "Zr", "Ni", "Ni", "Ni", "Ni", "Ni", "Ni", "Ni", "Ni", "Zr", "Zr", "Zr", "Zr", "O", "O", "O", "O", "O", "O", "O", "O", "C", "C", "C", "C", "C", "C", "C", "C", "C", "C", "C", "C", "C", "C", "C", "C", "C", "C", "C", "C", "C", "C", "C", "C", "C", "C", "C", "C", "C", "C", "C", "C", "C", "C", "C", "C", "C", "C", "C", "C", "C", "C", "C", "C", "C", "C", "C", "C", "C", "C", "C", "C", "C", "C", "C", "C", "C", "C", "C", "C", "C", "C", "C", "C", "C", "C", "C", "C", "C", "C", "C", "C", "C", "C", "C", "C", "C", "C", "C", "C", "C", "C", "C", "C", "C", "C", "C", "C", "C", "C", "C", "C", "C", "C", "C", "C", "C", "C", "C", "C", "C", "C", "C", "C", "C", "C", "C", "C", "C", "C", "C", "C", "C", "C", "C", "C", "C", "C", "C", "C", "C", "C", "C", "C", "C", "C", "C", "C", "C", "C", "C", "C", "C", "C", "C", "C", "O", "O", "O", "O", "O", "O", "O", "O", "Zr", "Zr", "Zr", "Zr", "Zr", "Zr", "Zr", "Zr", "Ni", "Ni", "Ni", "Ni", "Ni", "Ni", "Ni", "Ni", "Zr", "Zr", "Zr", "Zr", "Zr", "Zr", "Zr", "Zr", "Ni", "Ni", "Ni", "Ni", "Ni", "Ni", "Ni", "Ni", "Zr", "Zr", "Zr", "Zr"], "cartesian_positions_angstrom": [[-3.881, -2.59, -12.97], [-5.219, -7.659, -12.838], [-1.937, -4.953, -12.718], [-2.973, -10.049, -12.699], [-2.698, -7.414, -12.305], [-4.507, -5.098, -12.179], [-2.928, -0.199, -12.14], [-1.314, -2.462, -12.012], [-6.102, -6.399, -10.815], [-4.056, -8.7, -10.843], [-3.276, -3.622, -10.783], [-4.33, -1.491, -10.717], [-3.65, -6.309, -9.741], [-1.616, -1.012, -9.717], [-6.407, -8.781, -9.519], [-1.084, -3.981, -9.459], [-4.965, -2.527, -8.478], [-2.741, -10.044, -8.448], [-4.942, -7.577, -8.42], [-2.372, -2.518, -8.368], [-4.881, -5.123, -8.366], [-2.482, -5.041, -8.341], [-2.486, -7.52, -8.326], [-5.268, -10.068, -8.252], [-4.592, -2.495, -7.148], [-2.903, -2.504, -7.097], [-4.592, -7.567, -7.081], [-3.004, -10.069, -7.092], [-4.552, -5.047, -7.042], [-2.923, -5.033, -7.033], [-2.948, -7.559, -7.039], [-4.682, -10.073, -7.008], [-4.938, -3.762, -6.279], [-5.043, -1.255, -6.283], [-2.581, -3.766, -6.244], [-4.942, -6.304, -6.244], [-2.609, -8.817, -6.246], [-4.969, -8.807, -6.217], [-2.525, -1.266, -6.219], [-2.588, -6.299, -6.222], [-1.246, -3.784, -5.428], [-6.287, -6.293, -5.423], [-6.306, -8.8, -5.409], [-3.787, -1.195, -5.348], [-1.257, -1.337, -5.341], [-3.77, -3.759, -5.282], [-3.777, -8.816, -5.26], [-3.771, -6.299, -5.258], [-6.289, -5.037, -4.5], [-6.3, -7.545, -4.493], [-6.301, -10.044, -4.468], [-1.253, -2.551, -4.464], [-3.783, -2.497, -4.438], [-1.258, -0.023, -4.439], [-3.775, -5.03, -4.41], [-3.774, -7.555, -4.402], [-5.036, -10.071, -3.561], [-5.036, -7.553, -3.561], [-5.036, -5.036, -3.561], [-2.518, -10.071, -3.561], [-2.518, -7.553, -3.561], [-2.518, -5.036, -3.561], [-2.518, -2.518, -3.561], [-5.036, -2.518, -3.561], [-5.036, -8.812, -2.67], [-5.036, -6.294, -2.67], [-5.036, -3.777, -2.67], [-2.518, -8.812, -2.67], [-2.518, -6.294, -2.67], [-2.518, -3.777, -2.67], [-2.518, -1.259, -2.67], [-5.036, -1.259, -2.67], [-1.259, -1.259, -1.78], [-3.777, -8.812, -1.78], [-3.777, -6.294, -1.78], [-3.777, -1.259, -1.78], [-6.294, -8.812, -1.78], [-6.294, -6.294, -1.78], [-1.259, -3.777, -1.78], [-3.777, -3.777, -1.78], [-3.777, -10.071, -0.89], [-3.777, -7.553, -0.89], [-3.777, -5.036, -0.89], [-3.777, 0.0, -0.89], [-6.294, -7.553, -0.89], [-6.294, -5.036, -0.89], [-1.259, -2.518, -0.89], [-3.777, -2.518, -0.89], [-5.036, -2.518, 0.0], [-2.518, -10.071, 0.0], [-2.518, -7.553, 0.0], [-2.518, -2.518, 0.0], [-5.036, -10.071, 0.0], [-5.036, -7.553, 0.0], [-5.036, -5.036, 0.0], [-2.518, -5.036, 0.0], [-5.036, -1.259, 0.89], [-2.518, -8.812, 0.89], [-2.518, -6.294, 0.89], [-2.518, -1.259, 0.89], [-5.036, -8.812, 0.89], [-5.036, -6.294, 0.89], [-5.036, -3.777, 0.89], [-2.518, -3.777, 0.89], [-3.777, -3.777, 1.78], [-3.777, -1.259, 1.78], [-6.294, -8.812, 1.78], [-1.259, -3.777, 1.78], [-1.259, -1.259, 1.78], [-3.777, -8.812, 1.78], [-3.777, -6.294, 1.78], [-6.294, -6.294, 1.78], [-3.777, -2.518, 2.67], [-6.294, -10.071, 2.67], [-6.294, -7.553, 2.67], [-1.259, -2.518, 2.67], [-3.777, -10.071, 2.67], [-3.777, -7.553, 2.67], [-3.777, -5.036, 2.67], [-1.259, -5.036, 2.67], [-2.518, -5.036, 3.561], [-2.518, -2.518, 3.561], [-5.036, -10.071, 3.561], [-5.036, -5.036, 3.561], [-5.036, -2.518, 3.561], [-2.518, -10.071, 3.561], [-2.518, -7.553, 3.561], [-5.036, -7.553, 3.561], [-2.514, -6.295, 4.404], [-5.031, -6.296, 4.396], [-5.039, -1.261, 4.418], [-2.519, -1.261, 4.421], [-5.038, -8.811, 4.496], [-2.52, -8.812, 4.498], [-5.034, -3.77, 4.5], [-2.52, -3.771, 4.495], [-3.773, -6.299, 5.247], [-6.288, -6.293, 5.253], [-3.782, -1.266, 5.285], [-1.263, -1.258, 5.28], [-6.297, -8.812, 5.417], [-3.78, -8.816, 5.421], [-1.262, -3.766, 5.428], [-3.774, -3.773, 5.434], [-3.766, -5.121, 6.216], [-6.29, -5.112, 6.231], [-3.789, -0.07, 6.24], [-6.289, -7.475, 6.231], [-1.273, -0.071, 6.244], [-3.772, -7.476, 6.224], [-1.263, -2.427, 6.273], [-3.782, -2.443, 6.292], [-5.017, -5.475, 7.025], [-2.512, -5.481, 7.022], [-2.512, -7.103, 7.036], [-2.544, -0.426, 7.062], [-5.032, -7.109, 7.044], [-5.048, -0.414, 7.068], [-2.519, -2.07, 7.118], [-5.042, -2.061, 7.118], [-2.532, -5.073, 8.332], [-4.944, -5.084, 8.344], [-5.088, -10.035, 8.362], [-2.554, -10.017, 8.367], [-2.527, -7.484, 8.362], [-5.023, -7.479, 8.368], [-2.48, -2.436, 8.464], [-5.05, -2.412, 8.457], [-1.199, -3.899, 9.31], [-6.32, -8.722, 9.463], [-1.335, -0.908, 9.732], [-3.748, -6.312, 9.678], [-4.24, -8.538, 12.022], [-3.275, -3.564, 11.92], [-6.052, -5.834, 12.025], [-4.507, -0.641, 12.137], [-5.751, -3.096, 12.09], [-2.085, -0.992, 12.488], [-6.772, -8.23, 12.557], [-3.522, -6.039, 12.54], [-3.26, -9.572, 14.253], [-5.09, -7.228, 14.248], [-2.074, -4.501, 14.095], [-3.799, -2.236, 14.147], [-1.272, -2.077, 14.696], [-5.78, -9.688, 14.856], [-2.564, -7.066, 14.804], [-4.595, -4.689, 14.77], [-3.22, -9.638, 17.074], [-5.151, -7.143, 17.078], [-1.992, -4.593, 17.04], [-3.88, -2.128, 17.014], [-1.35, -2.073, 17.594], [-5.741, -9.694, 17.62], [-2.639, -7.095, 17.636], [-4.514, -4.634, 17.595], [-4.729, -0.902, 19.313], [-4.243, -8.355, 19.291], [-6.091, -5.862, 19.297], [-2.964, -3.32, 19.227], [-5.487, -3.355, 19.86], [-2.214, -0.798, 19.875], [-6.767, -8.395, 19.866], [-3.577, -5.868, 19.898]]}}, {"contact_face": "(111)", "contact_strains_percent": [-0.3, -5.4], "area_angstrom2": 50.7, "formula": "C144Ni20O16Zr20", "electron_barrier_eV": 3.32, "hole_barrier_eV": 1.97, "interface_energy_J_per_m2": -5.16, "rough_electron_barriers_at_the_semiconductors_upper_and_lower_faces_from_the_field_in_its_middle_eV": [3.23, 3.42], "k_mesh": [6, 4, 1], "largest_force_eV_per_angstrom": 0.238, "relaxation_settled": true, "thickest_mixed_layer_angstrom": 0.0, "contact_atoms": 40, "contact_atoms_over_3.6_angstrom_from_the_semiconductors": 32, "structure_from_the_learned_potential": {"lattice_angstrom": [[-5.035, 0.0, 0.0], [-2.518, -10.071, 0.0], [-2.744, -2.811, 31.876]], "species": ["Zr", "Zr", "Zr", "Zr", "Ni", "Ni", "Ni", "Ni", "Ni", "Ni", "Zr", "Zr", "Zr", "Zr", "O", "O", "O", "O", "O", "O", "O", "O", "C", "C", "C", "C", "C", "C", "C", "C", "C", "C", "C", "C", "C", "C", "C", "C", "C", "C", "C", "C", "C", "C", "C", "C", "C", "C", "C", "C", "C", "C", "C", "C", "C", "C", "C", "C", "C", "C", "C", "C", "C", "C", "C", "C", "C", "C", "C", "C", "C", "C", "C", "C", "C", "C", "C", "C", "C", "C", "C", "C", "C", "C", "C", "C", "C", "C", "C", "C", "C", "C", "C", "C", "C", "C", "C", "C", "C", "C", "C", "C", "C", "C", "C", "C", "C", "C", "C", "C", "C", "C", "C", "C", "C", "C", "C", "C", "C", "C", "C", "C", "C", "C", "C", "C", "C", "C", "C", "C", "C", "C", "C", "C", "C", "C", "C", "C", "C", "C", "C", "C", "C", "C", "C", "C", "C", "C", "C", "C", "C", "C", "C", "C", "C", "C", "C", "C", "C", "C", "C", "C", "C", "C", "C", "C", "O", "O", "O", "O", "O", "O", "O", "O", "Zr", "Zr", "Zr", "Zr", "Ni", "Ni", "Ni", "Ni", "Ni", "Ni", "Zr", "Zr", "Zr", "Ni", "Ni", "Zr", "Ni", "Ni", "Zr", "Zr", "Zr", "Zr", "Ni", "Ni", "Ni", "Ni"], "cartesian_positions_angstrom": [[-6.842, -7.67, -13.24], [-3.276, -2.384, -12.973], [-5.804, -4.488, -12.779], [-4.47, -9.77, -12.594], [-2.99, -5.595, -12.034], [-4.441, -0.04, -11.978], [-3.438, -7.908, -11.354], [-5.517, -6.538, -11.352], [-0.845, -2.091, -11.451], [-4.024, -3.8, -11.045], [-3.84, -1.498, -9.68], [-6.318, -8.562, -9.702], [-1.273, -3.758, -9.574], [-3.778, -6.23, -9.379], [-5.133, -10.06, -8.509], [-7.492, -10.066, -8.476], [-5.073, -2.528, -8.35], [-5.049, -7.521, -8.347], [-2.565, -2.547, -8.388], [-2.486, -7.52, -8.355], [-2.477, -5.02, -8.336], [-5.075, -4.998, -8.335], [-5.462, -10.067, -7.145], [-4.606, 0.001, -7.127], [-4.63, -2.544, -7.044], [-5.472, -7.541, -7.029], [-2.95, -2.554, -7.061], [-2.077, -7.534, -7.031], [-5.467, -5.025, -7.016], [-2.087, -5.026, -7.015], [-2.598, -1.261, -6.288], [-2.435, -8.818, -6.265], [-5.11, -8.82, -6.266], [-4.956, -1.256, -6.262], [-5.114, -6.29, -6.217], [-2.439, -6.29, -6.216], [-5.045, -3.777, -6.214], [-2.523, -3.779, -6.219], [-3.773, -8.815, -5.437], [-1.264, -1.245, -5.438], [-3.777, -6.303, -5.399], [-3.784, -3.847, -5.323], [-1.265, -3.7, -5.319], [-3.77, -1.255, -5.29], [-6.29, -8.83, -5.282], [-6.295, -6.286, -5.248], [-3.777, -10.066, -4.506], [-3.777, -7.561, -4.498], [-1.259, -2.482, -4.461], [-3.777, -5.061, -4.451], [-3.777, -2.536, -4.439], [-1.259, -5.011, -4.424], [-3.775, -0.006, -4.412], [-6.294, -7.558, -4.41], [-5.036, -10.071, -3.561], [-5.036, -7.553, -3.561], [-5.036, -5.036, -3.561], [-2.518, -10.071, -3.561], [-2.518, -7.553, -3.561], [-2.518, -5.036, -3.561], [-2.518, -2.518, -3.561], [-5.036, -2.518, -3.561], [-5.036, -8.812, -2.67], [-5.036, -6.294, -2.67], [-5.036, -3.777, -2.67], [-2.518, -8.812, -2.67], [-2.518, -6.294, -2.67], [-2.518, -3.777, -2.67], [-2.518, -1.259, -2.67], [-5.036, -1.259, -2.67], [-1.259, -1.259, -1.78], [-3.777, -8.812, -1.78], [-3.777, -6.294, -1.78], [-3.777, -1.259, -1.78], [-6.294, -8.812, -1.78], [-6.294, -6.294, -1.78], [-1.259, -3.777, -1.78], [-3.777, -3.777, -1.78], [-3.777, -10.071, -0.89], [-3.777, -7.553, -0.89], [-3.777, -5.036, -0.89], [-3.777, 0.0, -0.89], [-6.294, -7.553, -0.89], [-6.294, -5.036, -0.89], [-1.259, -2.518, -0.89], [-3.777, -2.518, -0.89], [-5.036, -2.518, 0.0], [-2.518, -10.071, 0.0], [-2.518, -7.553, 0.0], [-2.518, -2.518, 0.0], [-5.036, -10.071, 0.0], [-5.036, -7.553, 0.0], [-5.036, -5.036, 0.0], [-2.518, -5.036, 0.0], [-5.036, -1.259, 0.89], [-2.518, -8.812, 0.89], [-2.518, -6.294, 0.89], [-2.518, -1.259, 0.89], [-5.036, -8.812, 0.89], [-5.036, -6.294, 0.89], [-5.036, -3.777, 0.89], [-2.518, -3.777, 0.89], [-3.777, -3.777, 1.78], [-3.777, -1.259, 1.78], [-6.294, -8.812, 1.78], [-1.259, -3.777, 1.78], [-1.259, -1.259, 1.78], [-3.777, -8.812, 1.78], [-3.777, -6.294, 1.78], [-6.294, -6.294, 1.78], [-3.777, -2.518, 2.67], [-6.294, -10.071, 2.67], [-6.294, -7.553, 2.67], [-1.259, -2.518, 2.67], [-3.777, -10.071, 2.67], [-3.777, -7.553, 2.67], [-3.777, -5.036, 2.67], [-1.259, -5.036, 2.67], [-2.518, -5.036, 3.561], [-2.518, -2.518, 3.561], [-5.036, -10.071, 3.561], [-5.036, -5.036, 3.561], [-5.036, -2.518, 3.561], [-2.518, -10.071, 3.561], [-2.518, -7.553, 3.561], [-5.036, -7.553, 3.561], [-2.516, -3.773, 4.441], [-5.037, -3.776, 4.441], [-2.514, -1.252, 4.451], [-2.52, -6.302, 4.45], [-5.038, -6.301, 4.449], [-2.53, -8.815, 4.453], [-5.034, -8.812, 4.454], [-5.044, -1.255, 4.452], [-3.778, -1.256, 5.302], [-3.774, -3.799, 5.31], [-6.3, -8.811, 5.305], [-6.296, -6.277, 5.328], [-1.262, -3.745, 5.336], [-3.779, -6.327, 5.348], [-1.262, -1.253, 5.387], [-3.78, -8.815, 5.394], [-3.779, -2.528, 6.144], [-6.3, -7.559, 6.172], [-6.304, -10.061, 6.172], [-1.263, -4.954, 6.206], [-3.778, -5.108, 6.211], [-1.274, -2.506, 6.299], [-3.78, -7.567, 6.322], [-1.268, 0.002, 6.321], [-5.041, -5.03, 7.105], [-2.518, -5.034, 7.107], [-4.964, -2.524, 7.104], [-2.612, -2.523, 7.125], [-2.442, -7.557, 7.153], [-5.12, -7.56, 7.156], [-4.965, -0.0, 7.148], [-2.606, 0.01, 7.162], [-2.079, -6.27, 7.92], [-5.472, -6.268, 7.915], [-4.616, -3.79, 7.926], [-2.95, -3.798, 7.931], [-4.603, -1.276, 7.922], [-2.982, -1.265, 7.935], [-7.137, -8.817, 8.008], [-5.486, -8.809, 8.019], [-5.101, -6.216, 9.242], [-5.002, -3.757, 9.252], [-2.559, -3.749, 9.248], [-5.003, -1.313, 9.242], [-2.434, -6.22, 9.256], [-2.63, -1.303, 9.273], [-2.573, -8.818, 9.323], [-5.014, -8.8, 9.342], [-3.776, -7.302, 10.296], [-1.27, -0.283, 10.377], [-1.258, -4.864, 10.463], [-3.826, -2.588, 10.587], [-1.464, -2.71, 11.937], [-3.206, -4.589, 12.197], [-5.712, -8.914, 12.266], [-3.133, -8.709, 12.345], [-4.532, -6.484, 12.687], [-0.123, -0.905, 12.838], [-1.904, -6.619, 13.465], [-2.804, -1.382, 13.58], [-5.287, -3.818, 13.821], [-2.797, -4.012, 14.419], [-6.89, -9.196, 14.421], [-4.41, -8.56, 14.402], [-1.439, -5.374, 16.021], [-2.76, -0.336, 16.106], [-5.187, -0.973, 15.962], [-3.944, -5.9, 15.993], [-6.284, -7.929, 16.852], [-2.433, -2.95, 16.701], [-4.955, -3.506, 16.608], [-3.702, -8.593, 16.851], [-3.413, -4.71, 18.146], [-7.105, -9.874, 18.374]]}, "structure_relaxed_in_r2scan": {"lattice_angstrom": [[-5.035, 0.0, 0.0], [-2.518, -10.071, 0.0], [-2.822, -2.759, 31.863]], "species": ["Zr", "Zr", "Zr", "Zr", "Ni", "Ni", "Ni", "Ni", "Ni", "Ni", "Zr", "Zr", "Zr", "Zr", "O", "O", "O", "O", "O", "O", "O", "O", "C", "C", "C", "C", "C", "C", "C", "C", "C", "C", "C", "C", "C", "C", "C", "C", "C", "C", "C", "C", "C", "C", "C", "C", "C", "C", "C", "C", "C", "C", "C", "C", "C", "C", "C", "C", "C", "C", "C", "C", "C", "C", "C", "C", "C", "C", "C", "C", "C", "C", "C", "C", "C", "C", "C", "C", "C", "C", "C", "C", "C", "C", "C", "C", "C", "C", "C", "C", "C", "C", "C", "C", "C", "C", "C", "C", "C", "C", "C", "C", "C", "C", "C", "C", "C", "C", "C", "C", "C", "C", "C", "C", "C", "C", "C", "C", "C", "C", "C", "C", "C", "C", "C", "C", "C", "C", "C", "C", "C", "C", "C", "C", "C", "C", "C", "C", "C", "C", "C", "C", "C", "C", "C", "C", "C", "C", "C", "C", "C", "C", "C", "C", "C", "C", "C", "C", "C", "C", "C", "C", "C", "C", "C", "C", "O", "O", "O", "O", "O", "O", "O", "O", "Zr", "Zr", "Zr", "Zr", "Ni", "Ni", "Ni", "Ni", "Ni", "Ni", "Zr", "Zr", "Zr", "Ni", "Ni", "Zr", "Ni", "Ni", "Zr", "Zr", "Zr", "Zr", "Ni", "Ni", "Ni", "Ni"], "cartesian_positions_angstrom": [[-6.735, -7.613, -13.199], [-3.131, -2.388, -12.889], [-5.706, -4.512, -12.853], [-4.351, -9.756, -12.576], [-2.927, -5.513, -12.116], [-4.348, -0.007, -11.984], [-3.396, -7.845, -11.358], [-5.429, -6.469, -11.341], [-0.784, -2.058, -11.469], [-4.045, -3.827, -11.009], [-3.873, -1.472, -9.644], [-6.275, -8.534, -9.745], [-1.282, -3.772, -9.629], [-3.766, -6.25, -9.368], [-5.149, -10.052, -8.494], [-7.506, -10.06, -8.467], [-5.096, -2.539, -8.341], [-5.032, -7.527, -8.338], [-2.581, -2.546, -8.406], [-2.454, -7.527, -8.357], [-2.466, -5.022, -8.342], [-5.073, -5.003, -8.343], [-5.484, -10.069, -7.141], [-4.618, 0.002, -7.132], [-4.641, -2.545, -7.045], [-5.463, -7.543, -7.031], [-2.947, -2.549, -7.075], [-2.062, -7.538, -7.034], [-5.459, -5.023, -7.027], [-2.084, -5.026, -7.024], [-2.602, -1.256, -6.285], [-2.441, -8.816, -6.266], [-5.115, -8.824, -6.266], [-4.964, -1.256, -6.264], [-5.109, -6.29, -6.221], [-2.432, -6.29, -6.222], [-5.041, -3.778, -6.215], [-2.516, -3.777, -6.23], [-3.781, -8.81, -5.438], [-1.265, -1.248, -5.434], [-3.77, -6.3, -5.407], [-3.775, -3.847, -5.33], [-1.261, -3.706, -5.322], [-3.78, -1.259, -5.29], [-6.296, -8.823, -5.277], [-6.289, -6.287, -5.253], [-3.779, -10.063, -4.504], [-3.777, -7.557, -4.497], [-1.259, -2.489, -4.46], [-3.777, -5.062, -4.456], [-3.777, -2.535, -4.443], [-1.261, -5.015, -4.427], [-3.774, -0.006, -4.418], [-6.294, -7.554, -4.409], [-5.036, -10.071, -3.561], [-5.036, -7.553, -3.561], [-5.036, -5.036, -3.561], [-2.518, -10.071, -3.561], [-2.518, -7.553, -3.561], [-2.518, -5.036, -3.561], [-2.518, -2.518, -3.561], [-5.036, -2.518, -3.561], [-5.036, -8.812, -2.67], [-5.036, -6.294, -2.67], [-5.036, -3.777, -2.67], [-2.518, -8.812, -2.67], [-2.518, -6.294, -2.67], [-2.518, -3.777, -2.67], [-2.518, -1.259, -2.67], [-5.036, -1.259, -2.67], [-1.259, -1.259, -1.78], [-3.777, -8.812, -1.78], [-3.777, -6.294, -1.78], [-3.777, -1.259, -1.78], [-6.294, -8.812, -1.78], [-6.294, -6.294, -1.78], [-1.259, -3.777, -1.78], [-3.777, -3.777, -1.78], [-3.777, -10.071, -0.89], [-3.777, -7.553, -0.89], [-3.777, -5.036, -0.89], [-3.777, 0.0, -0.89], [-6.294, -7.553, -0.89], [-6.294, -5.036, -0.89], [-1.259, -2.518, -0.89], [-3.777, -2.518, -0.89], [-5.036, -2.518, 0.0], [-2.518, -10.071, 0.0], [-2.518, -7.553, 0.0], [-2.518, -2.518, 0.0], [-5.036, -10.071, 0.0], [-5.036, -7.553, 0.0], [-5.036, -5.036, 0.0], [-2.518, -5.036, 0.0], [-5.036, -1.259, 0.89], [-2.518, -8.812, 0.89], [-2.518, -6.294, 0.89], [-2.518, -1.259, 0.89], [-5.036, -8.812, 0.89], [-5.036, -6.294, 0.89], [-5.036, -3.777, 0.89], [-2.518, -3.777, 0.89], [-3.777, -3.777, 1.78], [-3.777, -1.259, 1.78], [-6.294, -8.812, 1.78], [-1.259, -3.777, 1.78], [-1.259, -1.259, 1.78], [-3.777, -8.812, 1.78], [-3.777, -6.294, 1.78], [-6.294, -6.294, 1.78], [-3.777, -2.518, 2.67], [-6.294, -10.071, 2.67], [-6.294, -7.553, 2.67], [-1.259, -2.518, 2.67], [-3.777, -10.071, 2.67], [-3.777, -7.553, 2.67], [-3.777, -5.036, 2.67], [-1.259, -5.036, 2.67], [-2.518, -5.036, 3.561], [-2.518, -2.518, 3.561], [-5.036, -10.071, 3.561], [-5.036, -5.036, 3.561], [-5.036, -2.518, 3.561], [-2.518, -10.071, 3.561], [-2.518, -7.553, 3.561], [-5.036, -7.553, 3.561], [-2.517, -3.775, 4.444], [-5.036, -3.776, 4.444], [-2.512, -1.256, 4.454], [-2.517, -6.299, 4.449], [-5.032, -6.299, 4.448], [-2.522, -8.813, 4.456], [-5.027, -8.812, 4.456], [-5.039, -1.256, 4.453], [-3.776, -1.256, 5.302], [-3.776, -3.795, 5.317], [-6.291, -8.813, 5.305], [-6.292, -6.279, 5.326], [-1.26, -3.747, 5.345], [-3.775, -6.322, 5.353], [-1.258, -1.255, 5.39], [-3.774, -8.815, 5.396], [-3.776, -2.526, 6.149], [-6.292, -7.556, 6.169], [-6.293, -10.065, 6.167], [-1.258, -4.966, 6.213], [-3.775, -5.1, 6.219], [-1.259, -2.51, 6.306], [-3.773, -7.563, 6.321], [-1.263, 0.002, 6.323], [-5.037, -5.036, 7.112], [-2.514, -5.035, 7.115], [-4.957, -2.524, 7.118], [-2.598, -2.525, 7.123], [-2.436, -7.555, 7.152], [-5.111, -7.555, 7.15], [-4.957, 0.004, 7.145], [-2.598, 0.009, 7.156], [-2.078, -6.272, 7.936], [-5.465, -6.272, 7.93], [-4.615, -3.795, 7.938], [-2.94, -3.798, 7.941], [-4.592, -1.267, 7.929], [-2.967, -1.267, 7.935], [-7.125, -8.815, 8.002], [-5.467, -8.806, 8.012], [-5.091, -6.216, 9.25], [-4.997, -3.757, 9.257], [-2.555, -3.763, 9.252], [-4.976, -1.307, 9.248], [-2.429, -6.229, 9.268], [-2.604, -1.306, 9.262], [-2.568, -8.825, 9.298], [-5.008, -8.808, 9.327], [-3.774, -7.328, 10.303], [-1.254, -0.281, 10.368], [-1.238, -4.857, 10.51], [-3.774, -2.611, 10.62], [-1.385, -2.613, 11.876], [-3.175, -4.508, 12.284], [-5.718, -8.809, 12.227], [-3.114, -8.715, 12.314], [-4.539, -6.438, 12.679], [-0.19, -0.882, 12.926], [-1.928, -6.594, 13.46], [-2.886, -1.43, 13.634], [-5.429, -3.774, 13.843], [-2.937, -3.959, 14.55], [-6.904, -9.149, 14.424], [-4.456, -8.568, 14.305], [-1.466, -5.302, 16.099], [-2.775, -0.288, 16.132], [-5.207, -0.981, 15.926], [-3.964, -5.884, 15.943], [-6.223, -7.872, 16.851], [-2.397, -2.876, 16.772], [-4.905, -3.504, 16.665], [-3.642, -8.564, 16.723], [-3.33, -4.739, 18.108], [-7.104, -9.814, 18.304]]}}, {"contact_face": "(110)", "contact_strains_percent": [-4.5, -6.5], "area_angstrom2": 38.0, "formula": "C120Ni12O12Zr15", "electron_barrier_eV": 3.26, "hole_barrier_eV": 2.04, "interface_energy_J_per_m2": -5.42, "rough_electron_barriers_at_the_semiconductors_upper_and_lower_faces_from_the_field_in_its_middle_eV": [3.37, 3.15], "k_mesh": [6, 4, 1], "largest_force_eV_per_angstrom": 0.236, "relaxation_settled": true, "thickest_mixed_layer_angstrom": 0.0, "contact_atoms": 27, "contact_atoms_over_3.6_angstrom_from_the_semiconductors": 20, "structure_from_the_learned_potential": {"lattice_angstrom": [[5.035, 0.0, 0.0], [0.0, 7.553, 0.0], [1.445, 2.371, 32.205]], "species": ["Ni", "Ni", "Ni", "Ni", "Zr", "Zr", "Zr", "Zr", "O", "O", "O", "O", "O", "O", "C", "C", "C", "C", "C", "C", "C", "C", "C", "C", "C", "C", "C", "C", "C", "C", "C", "C", "C", "C", "C", "C", "C", "C", "C", "C", "C", "C", "C", "C", "C", "C", "C", "C", "C", "C", "C", "C", "C", "C", "C", "C", "C", "C", "C", "C", "C", "C", "C", "C", "C", "C", "C", "C", "C", "C", "C", "C", "C", "C", "C", "C", "C", "C", "C", "C", "C", "C", "C", "C", "C", "C", "C", "C", "C", "C", "C", "C", "C", "C", "C", "C", "C", "C", "C", "C", "C", "C", "C", "C", "C", "C", "C", "C", "C", "C", "C", "C", "C", "C", "C", "C", "C", "C", "C", "C", "C", "C", "C", "C", "C", "C", "C", "C", "C", "C", "C", "C", "C", "C", "O", "O", "O", "O", "O", "O", "Zr", "Zr", "Zr", "Ni", "Ni", "Ni", "Ni", "Zr", "Zr", "Zr", "Zr", "Ni", "Ni", "Ni", "Ni", "Zr", "Zr", "Zr", "Zr"], "cartesian_positions_angstrom": [[1.595, 6.887, -13.484], [1.596, 3.266, -13.451], [-0.014, 1.314, -13.321], [0.046, 5.058, -12.93], [2.52, 1.297, -12.218], [2.517, 5.087, -11.562], [5.035, 7.224, -11.355], [0.008, 2.912, -11.241], [1.278, 1.281, -10.294], [3.795, 1.279, -10.278], [3.683, 3.856, -10.125], [1.284, 6.268, -10.116], [3.745, 6.264, -10.114], [1.34, 3.867, -10.111], [1.696, 1.246, -8.922], [3.354, 1.238, -8.92], [0.865, 6.271, -8.813], [4.169, 6.271, -8.811], [3.333, 3.803, -8.803], [1.706, 3.805, -8.795], [1.333, 2.512, -8.05], [3.695, 2.506, -8.054], [1.259, 7.555, -8.047], [3.776, 0.001, -8.034], [3.773, 5.032, -7.986], [1.267, 5.036, -7.987], [5.029, 2.508, -7.208], [5.04, 0.068, -7.137], [2.513, 7.495, -7.124], [5.041, 4.974, -7.105], [2.519, 5.095, -7.085], [2.514, 2.498, -7.07], [5.027, 1.276, -6.25], [0.002, 6.298, -6.239], [-0.001, 3.751, -6.242], [2.516, 1.238, -6.226], [2.515, 3.78, -6.217], [2.519, 6.296, -6.197], [3.773, 1.258, -5.338], [1.252, 1.259, -5.35], [3.787, 6.3, -5.332], [3.776, 3.768, -5.342], [1.252, 6.296, -5.33], [1.254, 3.763, -5.344], [1.253, 5.025, -4.449], [3.775, 2.519, -4.449], [3.783, 5.033, -4.45], [1.252, 0.004, -4.45], [3.783, -0.001, -4.445], [1.261, 2.513, -4.451], [2.518, 0.0, -3.561], [2.518, 2.518, -3.561], [2.518, 5.036, -3.561], [0.0, 0.0, -3.561], [0.0, 2.518, -3.561], [0.0, 5.036, -3.561], [2.518, 1.259, -2.67], [2.518, 3.777, -2.67], [2.518, 6.294, -2.67], [0.0, 1.259, -2.67], [0.0, 3.777, -2.67], [5.036, 6.294, -2.67], [3.777, 6.294, -1.78], [3.777, 1.259, -1.78], [3.777, 3.777, -1.78], [1.259, 6.294, -1.78], [1.259, 1.259, -1.78], [1.259, 3.777, -1.78], [3.777, 7.553, -0.89], [3.777, 2.518, -0.89], [3.777, 5.036, -0.89], [1.259, 7.553, -0.89], [1.259, 2.518, -0.89], [1.259, 5.036, -0.89], [0.0, 5.036, 0.0], [0.0, 0.0, 0.0], [0.0, 2.518, 0.0], [2.518, 5.036, 0.0], [2.518, 0.0, 0.0], [2.518, 2.518, 0.0], [0.0, 6.294, 0.89], [0.0, 1.259, 0.89], [0.0, 3.777, 0.89], [2.518, 6.294, 0.89], [2.518, 1.259, 0.89], [2.518, 3.777, 0.89], [1.259, 3.777, 1.78], [1.259, 6.294, 1.78], [1.259, 1.259, 1.78], [3.777, 3.777, 1.78], [3.777, 6.294, 1.78], [3.777, 1.259, 1.78], [1.259, 5.036, 2.67], [1.259, 7.553, 2.67], [1.259, 2.518, 2.67], [3.777, 5.036, 2.67], [3.777, 7.553, 2.67], [3.777, 2.518, 2.67], [2.518, 2.518, 3.561], [2.518, 5.036, 3.561], [2.518, 0.0, 3.561], [5.036, 2.518, 3.561], [5.036, 5.036, 3.561], [5.036, 0.0, 3.561], [2.518, 6.287, 4.444], [5.032, 6.285, 4.445], [5.028, 3.777, 4.449], [2.521, 3.776, 4.452], [2.52, 1.266, 4.45], [-0.006, 1.266, 4.45], [1.258, 6.286, 5.312], [1.255, 3.786, 5.325], [1.259, 1.262, 5.322], [3.775, 1.282, 5.355], [3.774, 6.288, 5.346], [3.776, 3.76, 5.359], [1.263, 2.542, 6.181], [1.257, 7.492, 6.188], [3.778, 0.057, 6.212], [1.26, 5.079, 6.227], [3.767, 4.964, 6.248], [3.777, 2.529, 6.318], [2.512, 7.557, 7.094], [0.006, 7.555, 7.094], [5.036, 5.03, 7.141], [0.082, 2.532, 7.146], [2.505, 5.027, 7.158], [2.44, 2.532, 7.16], [0.425, 1.246, 7.898], [2.085, 1.247, 7.906], [2.93, 6.304, 7.912], [4.613, 6.304, 7.913], [0.401, 3.792, 8.032], [2.096, 3.787, 8.058], [0.026, 1.204, 9.216], [2.476, 1.209, 9.23], [2.549, 6.285, 9.232], [4.979, 6.277, 9.238], [4.948, 3.752, 9.333], [2.538, 3.762, 9.39], [1.236, 7.452, 10.348], [3.781, 2.306, 10.365], [3.744, 5.33, 10.665], [1.046, 5.537, 12.139], [0.976, 1.826, 12.144], [4.427, 7.497, 12.322], [4.542, 3.654, 12.522], [2.11, 7.466, 13.4], [2.155, 3.652, 13.437], [4.59, 1.778, 14.354], [4.576, 5.581, 14.286], [2.06, 1.789, 15.287], [2.046, 5.558, 15.237], [0.492, 7.441, 15.782], [0.549, 3.682, 15.917], [2.977, 7.43, 16.742], [3.067, 3.688, 16.768], [0.427, 1.654, 17.722], [0.424, 5.692, 17.742]]}, "structure_relaxed_in_r2scan": {"lattice_angstrom": [[5.035, 0.0, 0.0], [0.0, 7.553, 0.0], [1.487, 2.482, 32.318]], "species": ["Ni", "Ni", "Ni", "Ni", "Zr", "Zr", "Zr", "Zr", "O", "O", "O", "O", "O", "O", "C", "C", "C", "C", "C", "C", "C", "C", "C", "C", "C", "C", "C", "C", "C", "C", "C", "C", "C", "C", "C", "C", "C", "C", "C", "C", "C", "C", "C", "C", "C", "C", "C", "C", "C", "C", "C", "C", "C", "C", "C", "C", "C", "C", "C", "C", "C", "C", "C", "C", "C", "C", "C", "C", "C", "C", "C", "C", "C", "C", "C", "C", "C", "C", "C", "C", "C", "C", "C", "C", "C", "C", "C", "C", "C", "C", "C", "C", "C", "C", "C", "C", "C", "C", "C", "C", "C", "C", "C", "C", "C", "C", "C", "C", "C", "C", "C", "C", "C", "C", "C", "C", "C", "C", "C", "C", "C", "C", "C", "C", "C", "C", "C", "C", "C", "C", "C", "C", "C", "C", "O", "O", "O", "O", "O", "O", "Zr", "Zr", "Zr", "Ni", "Ni", "Ni", "Ni", "Zr", "Zr", "Zr", "Zr", "Ni", "Ni", "Ni", "Ni", "Zr", "Zr", "Zr", "Zr"], "cartesian_positions_angstrom": [[1.669, 6.862, -13.514], [1.693, 3.272, -13.465], [0.047, 1.3, -13.354], [0.097, 5.039, -12.94], [2.52, 1.279, -12.206], [2.512, 5.083, -11.571], [5.018, 7.205, -11.406], [0.003, 2.899, -11.269], [1.278, 1.284, -10.285], [3.793, 1.275, -10.269], [3.683, 3.844, -10.132], [1.273, 6.27, -10.127], [3.741, 6.263, -10.12], [1.327, 3.858, -10.113], [1.693, 1.245, -8.925], [3.353, 1.247, -8.918], [0.866, 6.271, -8.825], [4.161, 6.271, -8.822], [3.335, 3.805, -8.813], [1.693, 3.804, -8.805], [1.337, 2.509, -8.053], [3.699, 2.513, -8.052], [1.26, 7.553, -8.048], [3.775, 0.002, -8.044], [3.768, 5.036, -7.986], [1.262, 5.035, -7.986], [5.035, 2.509, -7.211], [5.035, 0.075, -7.14], [2.518, 7.507, -7.126], [5.033, 4.975, -7.106], [2.514, 5.1, -7.082], [2.517, 2.501, -7.072], [5.035, 1.281, -6.248], [-0.001, 6.302, -6.248], [-0.002, 3.751, -6.246], [2.516, 1.242, -6.225], [2.517, 3.783, -6.218], [2.517, 6.307, -6.201], [3.776, 1.26, -5.342], [1.258, 1.262, -5.342], [3.785, 6.301, -5.338], [3.777, 3.771, -5.343], [1.25, 6.3, -5.338], [1.255, 3.771, -5.345], [1.252, 5.034, -4.452], [3.775, 2.519, -4.451], [3.783, 5.035, -4.452], [1.251, 0.002, -4.451], [3.784, 0.002, -4.449], [1.26, 2.521, -4.45], [2.518, 0.0, -3.561], [2.518, 2.518, -3.561], [2.518, 5.036, -3.561], [0.0, 0.0, -3.561], [0.0, 2.518, -3.561], [0.0, 5.036, -3.561], [2.518, 1.259, -2.67], [2.518, 3.777, -2.67], [2.518, 6.294, -2.67], [0.0, 1.259, -2.67], [0.0, 3.777, -2.67], [5.036, 6.294, -2.67], [3.777, 6.294, -1.78], [3.777, 1.259, -1.78], [3.777, 3.777, -1.78], [1.259, 6.294, -1.78], [1.259, 1.259, -1.78], [1.259, 3.777, -1.78], [3.777, 7.553, -0.89], [3.777, 2.518, -0.89], [3.777, 5.036, -0.89], [1.259, 7.553, -0.89], [1.259, 2.518, -0.89], [1.259, 5.036, -0.89], [0.0, 5.036, 0.0], [0.0, 0.0, 0.0], [0.0, 2.518, 0.0], [2.518, 5.036, 0.0], [2.518, 0.0, 0.0], [2.518, 2.518, 0.0], [0.0, 6.294, 0.89], [0.0, 1.259, 0.89], [0.0, 3.777, 0.89], [2.518, 6.294, 0.89], [2.518, 1.259, 0.89], [2.518, 3.777, 0.89], [1.259, 3.777, 1.78], [1.259, 6.294, 1.78], [1.259, 1.259, 1.78], [3.777, 3.777, 1.78], [3.777, 6.294, 1.78], [3.777, 1.259, 1.78], [1.259, 5.036, 2.67], [1.259, 7.553, 2.67], [1.259, 2.518, 2.67], [3.777, 5.036, 2.67], [3.777, 7.553, 2.67], [3.777, 2.518, 2.67], [2.518, 2.518, 3.561], [2.518, 5.036, 3.561], [2.518, 0.0, 3.561], [5.036, 2.518, 3.561], [5.036, 5.036, 3.561], [5.036, 0.0, 3.561], [2.522, 6.29, 4.45], [5.029, 6.289, 4.45], [5.032, 3.777, 4.451], [2.521, 3.776, 4.451], [2.519, 1.263, 4.45], [-0.003, 1.263, 4.45], [1.259, 6.284, 5.319], [1.259, 3.793, 5.326], [1.258, 1.254, 5.326], [3.775, 1.281, 5.353], [3.774, 6.289, 5.358], [3.776, 3.758, 5.355], [1.26, 2.536, 6.173], [1.258, 7.492, 6.204], [3.776, 0.06, 6.225], [1.257, 5.082, 6.237], [3.776, 4.965, 6.244], [3.775, 2.524, 6.311], [2.513, 7.55, 7.114], [0.003, 7.552, 7.113], [5.035, 5.031, 7.148], [0.079, 2.531, 7.14], [2.517, 5.033, 7.152], [2.438, 2.531, 7.151], [0.418, 1.253, 7.914], [2.095, 1.25, 7.919], [2.933, 6.295, 7.948], [4.618, 6.295, 7.945], [0.403, 3.789, 8.022], [2.104, 3.793, 8.038], [0.011, 1.238, 9.229], [2.488, 1.236, 9.238], [2.568, 6.272, 9.272], [4.992, 6.27, 9.266], [4.976, 3.748, 9.31], [2.522, 3.748, 9.349], [1.258, 7.473, 10.312], [3.773, 2.427, 10.332], [3.779, 5.476, 10.858], [1.209, 5.598, 12.15], [1.092, 1.919, 12.109], [4.647, 7.561, 12.437], [4.738, 3.718, 12.538], [2.291, 7.577, 13.403], [2.331, 3.706, 13.526], [4.767, 1.874, 14.45], [4.72, 5.64, 14.348], [2.244, 1.861, 15.386], [2.199, 5.64, 15.273], [0.653, 7.516, 15.835], [0.741, 3.762, 16.002], [3.13, 7.491, 16.796], [3.241, 3.792, 16.884], [0.553, 1.736, 17.786], [0.563, 5.774, 17.799]]}}, {"contact_face": "(111)", "contact_strains_percent": [0.5, -6.1], "area_angstrom2": 50.7, "formula": "C136Ni20O16Zr20", "electron_barrier_eV": 3.3, "hole_barrier_eV": 1.99, "interface_energy_J_per_m2": -5.23, "k_mesh": [6, 4, 1], "largest_force_eV_per_angstrom": 0.297, "relaxation_settled": true, "thickest_mixed_layer_angstrom": 0.0, "contact_atoms": 40, "contact_atoms_over_3.6_angstrom_from_the_semiconductors": 31, "structure_from_the_learned_potential": {"lattice_angstrom": [[-5.035, 0.0, 0.0], [-2.518, -10.071, 0.0], [-0.495, -3.745, 30.733]], "species": ["Zr", "Zr", "Ni", "Ni", "Ni", "Ni", "Ni", "Ni", "Zr", "Zr", "Zr", "Zr", "O", "O", "O", "O", "O", "O", "O", "O", "C", "C", "C", "C", "C", "C", "C", "C", "C", "C", "C", "C", "C", "C", "C", "C", "C", "C", "C", "C", "C", "C", "C", "C", "C", "C", "C", "C", "C", "C", "C", "C", "C", "C", "C", "C", "C", "C", "C", "C", "C", "C", "C", "C", "C", "C", "C", "C", "C", "C", "C", "C", "C", "C", "C", "C", "C", "C", "C", "C", "C", "C", "C", "C", "C", "C", "C", "C", "C", "C", "C", "C", "C", "C", "C", "C", "C", "C", "C", "C", "C", "C", "C", "C", "C", "C", "C", "C", "C", "C", "C", "C", "C", "C", "C", "C", "C", "C", "C", "C", "C", "C", "C", "C", "C", "C", "C", "C", "C", "C", "C", "C", "C", "C", "C", "C", "C", "C", "C", "C", "C", "C", "C", "C", "C", "C", "C", "C", "C", "C", "C", "C", "C", "C", "C", "C", "O", "O", "O", "O", "O", "O", "O", "O", "Zr", "Zr", "Zr", "Zr", "Ni", "Ni", "Ni", "Ni", "Ni", "Ni", "Zr", "Zr", "Zr", "Zr", "Ni", "Ni", "Ni", "Ni", "Zr", "Zr", "Zr", "Zr", "Ni", "Ni", "Ni", "Ni", "Zr", "Zr"], "cartesian_positions_angstrom": [[-4.43, -7.095, -12.532], [-2.808, -2.319, -12.397], [-5.37, -9.608, -12.192], [-3.822, -4.736, -11.68], [-6.872, -6.589, -11.207], [-3.282, -8.741, -11.094], [-4.296, -0.895, -10.978], [-3.807, -2.951, -10.015], [-1.273, -4.237, -9.96], [-6.198, -8.718, -9.674], [-1.269, -1.049, -9.461], [-3.748, -6.348, -9.397], [-2.551, -2.522, -8.508], [-5.118, -2.517, -8.425], [-2.507, -5.033, -8.382], [-5.095, -5.061, -8.397], [-2.435, -7.572, -8.355], [-7.486, -10.013, -8.365], [-5.065, -10.01, -8.339], [-5.012, -7.573, -8.307], [-2.947, -2.541, -7.151], [-4.628, -2.532, -7.112], [-2.092, -5.029, -7.064], [-5.476, -5.03, -7.06], [-7.103, -10.05, -7.044], [-2.055, -7.558, -7.03], [-5.473, -10.062, -7.024], [-5.46, -7.541, -7.004], [-4.946, -1.257, -6.257], [-2.52, -3.781, -6.268], [-2.596, -1.273, -6.273], [-5.041, -3.77, -6.258], [-2.431, -8.806, -6.213], [-2.44, -6.29, -6.233], [-5.114, -6.285, -6.227], [-5.108, -8.805, -6.214], [-1.256, -1.257, -5.433], [-3.788, -6.308, -5.415], [-3.772, -8.813, -5.41], [-3.774, -3.836, -5.354], [-1.261, -3.71, -5.348], [-3.762, -1.282, -5.282], [-6.294, -6.273, -5.259], [-6.286, -8.811, -5.242], [-3.784, -10.07, -4.5], [-3.769, -7.561, -4.49], [-1.263, -2.495, -4.472], [-3.781, -5.06, -4.469], [-3.779, -2.539, -4.433], [-1.26, -5.014, -4.42], [-3.771, -0.013, -4.404], [-6.293, -7.541, -4.401], [-5.036, -10.071, -3.561], [-5.036, -7.553, -3.561], [-5.036, -5.036, -3.561], [-2.518, -10.071, -3.561], [-2.518, -7.553, -3.561], [-2.518, -5.036, -3.561], [-2.518, -2.518, -3.561], [-5.036, -2.518, -3.561], [-5.036, -8.812, -2.67], [-5.036, -6.294, -2.67], [-5.036, -3.777, -2.67], [-2.518, -8.812, -2.67], [-2.518, -6.294, -2.67], [-2.518, -3.777, -2.67], [-2.518, -1.259, -2.67], [-5.036, -1.259, -2.67], [-1.259, -1.259, -1.78], [-3.777, -8.812, -1.78], [-3.777, -6.294, -1.78], [-3.777, -1.259, -1.78], [-6.294, -8.812, -1.78], [-6.294, -6.294, -1.78], [-1.259, -3.777, -1.78], [-3.777, -3.777, -1.78], [-3.777, -10.071, -0.89], [-3.777, -7.553, -0.89], [-3.777, -5.036, -0.89], [-3.777, 0.0, -0.89], [-6.294, -7.553, -0.89], [-6.294, -5.036, -0.89], [-1.259, -2.518, -0.89], [-3.777, -2.518, -0.89], [-5.036, -2.518, 0.0], [-2.518, -10.071, 0.0], [-2.518, -7.553, 0.0], [-2.518, -2.518, 0.0], [-5.036, -10.071, 0.0], [-5.036, -7.553, 0.0], [-5.036, -5.036, 0.0], [-2.518, -5.036, 0.0], [-5.036, -1.259, 0.89], [-2.518, -8.812, 0.89], [-2.518, -6.294, 0.89], [-2.518, -1.259, 0.89], [-5.036, -8.812, 0.89], [-5.036, -6.294, 0.89], [-5.036, -3.777, 0.89], [-2.518, -3.777, 0.89], [-3.777, -3.777, 1.78], [-3.777, -1.259, 1.78], [-6.294, -8.812, 1.78], [-1.259, -3.777, 1.78], [-1.259, -1.259, 1.78], [-3.777, -8.812, 1.78], [-3.777, -6.294, 1.78], [-6.294, -6.294, 1.78], [-3.777, -2.518, 2.67], [-6.294, -10.071, 2.67], [-6.294, -7.553, 2.67], [-1.259, -2.518, 2.67], [-3.777, -10.071, 2.67], [-3.777, -7.553, 2.67], [-3.777, -5.036, 2.67], [-1.259, -5.036, 2.67], [-2.518, -5.036, 3.561], [-2.518, -2.518, 3.561], [-5.036, -10.071, 3.561], [-5.036, -5.036, 3.561], [-5.036, -2.518, 3.561], [-2.518, -10.071, 3.561], [-2.518, -7.553, 3.561], [-5.036, -7.553, 3.561], [-2.523, -3.766, 4.42], [-5.036, -8.816, 4.4], [-2.524, -8.816, 4.413], [-5.026, -3.769, 4.408], [-2.514, -6.3, 4.5], [-5.034, -6.285, 4.496], [-5.033, -1.262, 4.501], [-2.518, -1.271, 4.494], [-1.249, -3.769, 5.277], [-3.784, -8.815, 5.258], [-3.778, -3.766, 5.276], [-6.298, -8.808, 5.255], [-6.293, -6.292, 5.422], [-3.775, -6.3, 5.417], [-3.772, -1.27, 5.43], [-1.263, -1.27, 5.433], [-3.771, -4.954, 6.234], [-6.298, -7.639, 6.245], [-1.25, -4.952, 6.241], [-3.792, -9.999, 6.222], [-3.785, -7.637, 6.23], [-6.298, -9.992, 6.242], [-3.768, -2.603, 6.28], [-1.254, -2.596, 6.306], [-5.035, -9.642, 7.044], [-5.033, -8.009, 7.038], [-2.504, -4.613, 7.038], [-2.535, -8.014, 7.033], [-2.542, -9.643, 7.03], [-5.026, -4.6, 7.056], [-5.018, -2.969, 7.109], [-2.518, -2.981, 7.122], [-2.494, -5.104, 8.313], [-4.997, -7.622, 8.352], [-5.009, -5.043, 8.366], [-5.001, -10.043, 8.378], [-2.584, -10.024, 8.363], [-2.548, -7.655, 8.369], [-4.987, -2.604, 8.446], [-2.565, -2.655, 8.489], [-3.834, -1.152, 9.395], [-6.28, -6.382, 9.352], [-3.802, -8.776, 9.722], [-3.649, -4.191, 9.788], [-5.842, -4.187, 11.09], [-4.316, -2.385, 11.529], [-6.39, -8.292, 11.242], [-4.676, -6.529, 11.32], [-0.646, -0.371, 11.862], [-2.229, -5.834, 11.93], [-1.92, -2.749, 12.663], [-3.314, -8.01, 12.868], [-5.766, -9.986, 12.847], [-4.513, -4.802, 13.197], [-5.759, -7.249, 13.433], [-4.351, -2.072, 13.764], [-2.178, -8.517, 15.025], [-0.884, -3.491, 15.133], [-2.044, -5.918, 15.217], [-0.947, -0.793, 15.116], [-4.713, -7.996, 15.908], [-3.378, -3.024, 15.878], [-4.542, -5.45, 15.977], [-3.424, -0.416, 15.675], [-5.841, -6.647, 18.404], [-4.972, -1.595, 17.45], [-0.938, -4.014, 17.721], [-2.173, -8.888, 17.562]]}, "structure_relaxed_in_r2scan": {"lattice_angstrom": [[-5.035, 0.0, 0.0], [-2.518, -10.071, 0.0], [-0.445, -3.758, 30.757]], "species": ["Zr", "Zr", "Ni", "Ni", "Ni", "Ni", "Ni", "Ni", "Zr", "Zr", "Zr", "Zr", "O", "O", "O", "O", "O", "O", "O", "O", "C", "C", "C", "C", "C", "C", "C", "C", "C", "C", "C", "C", "C", "C", "C", "C", "C", "C", "C", "C", "C", "C", "C", "C", "C", "C", "C", "C", "C", "C", "C", "C", "C", "C", "C", "C", "C", "C", "C", "C", "C", "C", "C", "C", "C", "C", "C", "C", "C", "C", "C", "C", "C", "C", "C", "C", "C", "C", "C", "C", "C", "C", "C", "C", "C", "C", "C", "C", "C", "C", "C", "C", "C", "C", "C", "C", "C", "C", "C", "C", "C", "C", "C", "C", "C", "C", "C", "C", "C", "C", "C", "C", "C", "C", "C", "C", "C", "C", "C", "C", "C", "C", "C", "C", "C", "C", "C", "C", "C", "C", "C", "C", "C", "C", "C", "C", "C", "C", "C", "C", "C", "C", "C", "C", "C", "C", "C", "C", "C", "C", "C", "C", "C", "C", "C", "C", "O", "O", "O", "O", "O", "O", "O", "O", "Zr", "Zr", "Zr", "Zr", "Ni", "Ni", "Ni", "Ni", "Ni", "Ni", "Zr", "Zr", "Zr", "Zr", "Ni", "Ni", "Ni", "Ni", "Zr", "Zr", "Zr", "Zr", "Ni", "Ni", "Ni", "Ni", "Zr", "Zr"], "cartesian_positions_angstrom": [[-4.427, -7.109, -12.539], [-2.856, -2.361, -12.504], [-5.387, -9.581, -12.197], [-3.827, -4.723, -11.707], [-6.923, -6.602, -11.223], [-3.263, -8.791, -11.116], [-4.203, -0.917, -10.944], [-3.755, -2.978, -9.992], [-1.295, -4.272, -9.986], [-6.215, -8.701, -9.702], [-1.273, -1.075, -9.476], [-3.754, -6.345, -9.374], [-2.543, -2.521, -8.48], [-5.113, -2.502, -8.418], [-2.519, -5.043, -8.357], [-5.099, -5.045, -8.394], [-2.442, -7.567, -8.344], [-7.489, -10.02, -8.369], [-5.062, -10.015, -8.351], [-5.029, -7.567, -8.31], [-2.951, -2.532, -7.141], [-4.634, -2.53, -7.12], [-2.094, -5.03, -7.052], [-5.476, -5.033, -7.066], [-7.106, -10.068, -7.052], [-2.063, -7.554, -7.028], [-5.47, -10.065, -7.041], [-5.465, -7.549, -7.01], [-4.957, -1.268, -6.259], [-2.522, -3.772, -6.268], [-2.594, -1.27, -6.268], [-5.042, -3.773, -6.265], [-2.435, -8.815, -6.224], [-2.433, -6.291, -6.23], [-5.112, -6.287, -6.226], [-5.109, -8.812, -6.214], [-1.257, -1.255, -5.426], [-3.773, -6.294, -5.415], [-3.773, -8.805, -5.41], [-3.779, -3.844, -5.359], [-1.262, -3.7, -5.352], [-3.774, -1.279, -5.283], [-6.292, -6.284, -5.252], [-6.293, -8.815, -5.247], [-3.777, -10.065, -4.5], [-3.774, -7.546, -4.493], [-1.26, -2.493, -4.468], [-3.776, -5.057, -4.466], [-3.778, -2.545, -4.445], [-1.26, -5.008, -4.436], [-3.776, -0.01, -4.411], [-6.294, -7.551, -4.4], [-5.036, -10.071, -3.561], [-5.036, -7.553, -3.561], [-5.036, -5.036, -3.561], [-2.518, -10.071, -3.561], [-2.518, -7.553, -3.561], [-2.518, -5.036, -3.561], [-2.518, -2.518, -3.561], [-5.036, -2.518, -3.561], [-5.036, -8.812, -2.67], [-5.036, -6.294, -2.67], [-5.036, -3.777, -2.67], [-2.518, -8.812, -2.67], [-2.518, -6.294, -2.67], [-2.518, -3.777, -2.67], [-2.518, -1.259, -2.67], [-5.036, -1.259, -2.67], [-1.259, -1.259, -1.78], [-3.777, -8.812, -1.78], [-3.777, -6.294, -1.78], [-3.777, -1.259, -1.78], [-6.294, -8.812, -1.78], [-6.294, -6.294, -1.78], [-1.259, -3.777, -1.78], [-3.777, -3.777, -1.78], [-3.777, -10.071, -0.89], [-3.777, -7.553, -0.89], [-3.777, -5.036, -0.89], [-3.777, 0.0, -0.89], [-6.294, -7.553, -0.89], [-6.294, -5.036, -0.89], [-1.259, -2.518, -0.89], [-3.777, -2.518, -0.89], [-5.036, -2.518, 0.0], [-2.518, -10.071, 0.0], [-2.518, -7.553, 0.0], [-2.518, -2.518, 0.0], [-5.036, -10.071, 0.0], [-5.036, -7.553, 0.0], [-5.036, -5.036, 0.0], [-2.518, -5.036, 0.0], [-5.036, -1.259, 0.89], [-2.518, -8.812, 0.89], [-2.518, -6.294, 0.89], [-2.518, -1.259, 0.89], [-5.036, -8.812, 0.89], [-5.036, -6.294, 0.89], [-5.036, -3.777, 0.89], [-2.518, -3.777, 0.89], [-3.777, -3.777, 1.78], [-3.777, -1.259, 1.78], [-6.294, -8.812, 1.78], [-1.259, -3.777, 1.78], [-1.259, -1.259, 1.78], [-3.777, -8.812, 1.78], [-3.777, -6.294, 1.78], [-6.294, -6.294, 1.78], [-3.777, -2.518, 2.67], [-6.294, -10.071, 2.67], [-6.294, -7.553, 2.67], [-1.259, -2.518, 2.67], [-3.777, -10.071, 2.67], [-3.777, -7.553, 2.67], [-3.777, -5.036, 2.67], [-1.259, -5.036, 2.67], [-2.518, -5.036, 3.561], [-2.518, -2.518, 3.561], [-5.036, -10.071, 3.561], [-5.036, -5.036, 3.561], [-5.036, -2.518, 3.561], [-2.518, -10.071, 3.561], [-2.518, -7.553, 3.561], [-5.036, -7.553, 3.561], [-2.514, -3.774, 4.412], [-5.036, -8.814, 4.404], [-2.519, -8.815, 4.403], [-5.037, -3.772, 4.411], [-2.516, -6.293, 4.498], [-5.036, -6.296, 4.495], [-5.036, -1.263, 4.503], [-2.518, -1.26, 4.503], [-1.257, -3.767, 5.276], [-3.777, -8.813, 5.25], [-3.775, -3.77, 5.262], [-6.298, -8.815, 5.26], [-6.291, -6.295, 5.423], [-3.778, -6.291, 5.421], [-3.776, -1.269, 5.428], [-1.26, -1.258, 5.433], [-3.776, -4.952, 6.232], [-6.293, -7.634, 6.239], [-1.252, -4.956, 6.239], [-3.781, -9.99, 6.232], [-3.777, -7.635, 6.222], [-6.298, -10.003, 6.244], [-3.774, -2.603, 6.254], [-1.26, -2.587, 6.275], [-5.036, -9.635, 7.052], [-5.03, -8.005, 7.032], [-2.512, -4.603, 7.038], [-2.524, -8.0, 7.044], [-2.529, -9.63, 7.049], [-5.029, -4.592, 7.062], [-5.03, -2.947, 7.086], [-2.523, -2.964, 7.107], [-2.503, -5.083, 8.32], [-4.999, -7.61, 8.34], [-5.001, -5.017, 8.372], [-5.013, -10.017, 8.387], [-2.574, -10.0, 8.378], [-2.549, -7.62, 8.367], [-5.021, -2.534, 8.39], [-2.567, -2.613, 8.455], [-3.829, -1.193, 9.353], [-6.259, -6.354, 9.334], [-3.799, -8.754, 9.746], [-3.625, -4.216, 9.889], [-5.903, -4.114, 10.994], [-4.367, -2.326, 11.545], [-6.377, -8.206, 11.216], [-4.668, -6.454, 11.278], [-0.703, -0.283, 11.905], [-2.204, -5.701, 12.07], [-1.917, -2.639, 12.667], [-3.324, -7.887, 12.859], [-5.794, -9.855, 12.857], [-4.526, -4.686, 13.112], [-5.738, -7.194, 13.438], [-4.235, -1.977, 13.803], [-2.194, -8.447, 15.054], [-0.807, -3.378, 15.142], [-2.06, -5.772, 15.031], [-0.936, -0.74, 15.09], [-4.684, -7.95, 15.885], [-3.307, -3.004, 15.922], [-4.551, -5.39, 15.841], [-3.388, -0.348, 15.712], [-5.856, -6.614, 18.752], [-4.936, -1.589, 17.436], [-0.872, -4.079, 17.737], [-2.111, -8.894, 17.604]]}}], "notes_on_the_results": {"notes": ["the search could add or remove atoms at the chemical potentials given, as if from a reservoir, and the interface energy includes what that gained; had the two crystals been their only source, with pure elements left over, the same cells would give −5.11 J/m², or less if those elements reacted in turn"]}, "run_times": ["structure search with the learned potential PET-MAD, 5 runs (159 to 204 atoms): 1,167 to 2,742 s each on 16 vCPUs (AMD EPYC).", "r²SCAN relaxation in our DFT code, 4 runs (159 to 204 atoms): 657 to 1,408 s each on 16 vCPUs (Intel Xeon).", "r²SCAN single point in our DFT code, 4 runs (159 to 204 atoms): 710 to 2,876 s each on 16 vCPUs (AMD EPYC, Intel Xeon)."]}